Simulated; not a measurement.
{"formula": "Mg2As2O7", "space_group": "C2/m", "property": "Bader charges", "method": {"name": "r²SCAN, with Bader's analysis of the density", "program": "our DFT code", "known_error": "In our tests on over 100 crystals, our DFT code's and VASP's mean charges of an element differed by 0.01 e in the median, and by about 0.3 e at most, in perchlorates, where our DFT code's match a calculation with all the electrons."}, "notes": ["A Bader charge is not an oxidation state: in a salt it's usually smaller, and in an alloy it also counts how the atoms share the space.", "Our own script averages the atoms' charges, and gives any maximum of the density on a bond between two like atoms of a non-metal or metalloid to those atoms.", "The remaining notes are on the crystal's structure and ground state.", "The gap in r²SCAN is typically 20 to 30% too narrow, by our tests."], "values": {"mean_charges_e": {"Mg": 1.78, "As": 2.92, "O": -1.34}, "mean_basin_volumes_Å3": {"Mg": 5.0, "As": 7.0, "O": 15.2}}, "structure": {"cell": {"a": 6.564, "b": 8.528, "c": 4.773, "beta": 103.41}, "sites": [["Mg", "4g", 0, 0.3109, 0], ["As", "4i", 0.2344, 0, 0.4014], ["O", "2c", 0, 0, 0.5], ["O", "4i", 0.4025, 0, 0.7255], ["O", "8j", 0.2338, 0.1639, 0.2093]], "relaxed_in": "r²SCAN", "starting_structure": "a measured one from the Crystallography Open Database"}, "ground_state": {"method": "r²SCAN", "program": "our DFT code", "energy_above_hull_meV_per_atom": 0, "magnetic_order": "none"}, "run_times": {"this_property": ["Our DFT code, r²SCAN single point with Bader charges (11 atoms, 288 k-points): 17 s on 4 vCPUs (Intel Xeon)."]}}